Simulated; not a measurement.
{"formula": "BaPb2Te3", "space_group": "Immm", "property": "band gap", "method": {"name": "HSE06, without phonons or spin–orbit coupling, but for the values that name the coupling", "program": "dft", "known_error": "In our tests on 56 compounds of Tl, Pb or Bi, HSE06 without spin–orbit coupling missed the measured gap by 0.5 eV on average, and was usually too wide."}, "notes": ["HSE06's band edges were sought on its k-mesh, at points where the ground state's bands lie at or near their edges, and where its own levels pointed to a narrower gap. So a place that symmetry doesn't fix is usually taken from those bands, and is only rough.", "The change that spin–orbit coupling makes to the gap is from HSE06 made self-consistent with it.", "The gap with the coupling is the one to compare with measurement.", "In our tests on 16 gaps under 4 eV, HSE06 with the coupling was 0.2 eV narrower than measured on average, and it can be 1 eV narrower in an ionic crystal.", "Coordinates of k are in the reciprocal axes of the conventional cell."], "structure": {"cell": {"a": 4.703, "b": 6.689, "c": 14.204}, "sites": [["Ba", "2a", 0, 0, 0], ["Pb", "4i", 0, 0, 0.3346], ["Te", "2d", 0.5, 0, 0.5], ["Te", "4j", 0.5, 0, 0.1782]], "relaxed_in": "r²SCAN+rVV10", "starting_structure": "a calculated one from the Alexandria database"}, "values": {"band_gap_eV": 1.81, "gap_type": "indirect", "valence_top_at": "zone-boundary point k = (0, 0, 1)", "conduction_bottom_at": "zone-boundary point k = (0.5, 0.5, 0)", "least_direct_gap_eV": 1.93, "least_direct_gap_at": "near k = (0, 0.59, 0)", "band_gap_with_spin_orbit_eV": 0.91, "least_direct_gap_with_spin_orbit_eV": 1.01}, "ground_state": {"method": "r²SCAN+rVV10", "program": "dft", "energy_above_hull_meV_per_atom": 30, "band_gap_eV": 1.59, "band_gap_with_spin_orbit_eV": 0.75, "magnetic_order": "none"}, "run_times": {"this_property": ["HSE06 single point with band energies, 2 runs (6 atoms): 11 s (16 k-points, bands at 2 k-points) and 23 s (48 k-points, bands at 6 k-points) on 16 vCPUs (Intel Xeon).", "HSE06+SOC single point with band energies (6 atoms, 16 k-points, bands at 2 k-points): 42 s on 16 vCPUs (Intel Xeon).", "Together these used 20 vCPU-minutes."]}}